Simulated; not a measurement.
{"formula": "Li3PrP2", "space_group": "P-3m1", "property": "Bader charges", "method": {"name": "r²SCAN, with Bader's analysis of the density", "program": "our DFT code", "known_error": "In our tests on ten compounds of lanthanides with 4f in the core, our DFT code's charge on the lanthanide was 0.03 to 0.08 e higher than VASP's, and no other element's differed by more."}, "notes": ["A Bader charge is not an oxidation state: in a salt it's usually smaller, and in an alloy it also counts how the atoms share the space.", "Our own script averages the atoms' charges, and gives any maximum of the density on a bond between two like atoms of a non-metal or metalloid to those atoms.", "The remaining notes are on the crystal's structure and ground state.", "Pr is calculated as trivalent, with its 4f electrons held in the core, so their moment and levels are left out. Its PAW file is pslibrary's, regenerated with an added f projector that was set by agreement with VASP."], "caution": "The crystal's structure or ground state is in some doubt; see the notes after the results.", "values": {"mean_charges_e": {"Li": 0.86, "Pr": 1.72, "P": -2.15}, "mean_basin_volumes_Å3": {"Li": 3.5, "Pr": 20.9, "P": 36.5}}, "structure": {"cell": {"a": 4.203, "c": 6.831}, "sites": [["Li", "1a", 0, 0, 0], ["Li", "2d", "1/3", "2/3", 0.1404], ["Pr", "1b", 0, 0, 0.5], ["P", "2d", "1/3", "2/3", 0.7614]], "relaxed_in": "r²SCAN", "starting_structure": "a calculated one, made by putting other elements into a structure from the Materials Project or the Crystallography Open Database and relaxing it with the learned potential PET-OMat"}, "ground_state": {"method": "r²SCAN", "program": "our DFT code", "energy_above_hull_meV_per_atom": 0, "magnetic_order_without_4f_moments": "none"}, "notes_on_the_results": {"notes": ["The remaining notes are on the crystal's structure and ground state.", "In r²SCAN, a gap as narrow as this crystal's is often half the real one, or less."]}, "run_times": {"this_property": ["Our DFT code, r²SCAN single point with Bader charges (6 atoms, 450 k-points): 4 s on 4 vCPUs (AMD EPYC)."]}}